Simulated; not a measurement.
{"formula": "BaVTeO6", "space_group": "P-31c", "property": "a calculation that gave no result", "of": {"calculation": "magnetocrystalline anisotropy", "settings": {"functional": "r2SCAN", "self-consistent": false}}, "method": {"name": "magnetocrystalline anisotropy, for the crystal as relaxed in r²SCAN", "program": "dft"}, "notes": ["The remaining notes are on the crystal's structure and ground state.", "r²SCAN can choose the wrong magnetic order, or give one to a crystal that really has none."], "caution": "The crystal's structure or ground state is in some doubt; see the notes after the results.", "structure": {"cell": {"a": 5.203, "c": 11.444}, "sites": [["Ba", "2b", 0, 0, 0], ["V", "2c", "1/3", "2/3", 0.25], ["Te", "2d", "2/3", "1/3", 0.25], ["O", "12i", -0.0002, 0.3983, 0.654]], "relaxed_in": "r²SCAN", "starting_structure": "a calculated one from the Alexandria database"}, "ground_state": {"method": "r²SCAN", "program": "dft", "energy_above_hull_meV_per_atom": 55, "magnetic_order": "antiferromagnetic"}, "notes_on_the_results": {"notes": ["The anisotropy is not settled, since second variation couldn't be solved, and self-consistent runs alone aren't made for an order of so low a symmetry. The finest k-mesh has 24 points, with a smearing of 0.05 eV.", "The remaining notes are on the crystal's structure and ground state.", "Without a U, the gap in r²SCAN of a compound with moments on an open d shell can be several times too narrow."]}, "run_times": {"this_calculation": ["r²SCAN single point with force-theorem magnetic anisotropy, stopped by an error (36 atoms, 24 k-points, spin-polarised): 78 s on 16 vCPUs (AMD EPYC).", "r²SCAN single point (36 atoms, 24 k-points, spin-polarised): 28 s on 16 vCPUs (AMD EPYC).", "pymatgen, Ewald sums of magnetic dipoles: 1 s on 4 vCPUs (AMD EPYC).", "Together these used 28 vCPU-minutes."]}}